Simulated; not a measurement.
{"formula": "PbF2", "space_group": "Pnma", "property": "electric field gradients and quadrupole couplings", "method": {"name": "r²SCAN", "program": "dft", "known_error": "In our tests on 74 crystals, 83 quadrupole couplings of various elements lay typically 10% from the measured ones, and within 25% four times in five, though small ones can be far off."}, "notes": ["The gradients are for atoms at rest. Vzz is the tensor's principal value of largest size. A site's number counts its element's sites in the structure's order.", "Spin–orbit coupling is left out, which can move the gradients at and beside Pb. In our tests it moved some heavy elements' by next to nothing, and Bi's in Bi₂Se₃ by over half.", "We haven't compared a gradient at Pb with measurement, so the known error doesn't cover it.", "The remaining notes are on the crystal's structure and ground state.", "Without spin–orbit coupling, the gap in r²SCAN of a halide of Tl or Pb is typically about 10% too narrow.", "With spin–orbit coupling a gap in r²SCAN is usually too narrow, so it needn't be nearer the real one than the gap without."], "values": {"sites": {"Pb": {"Vzz_1e21_V_per_m2": -4.62, "asymmetry": 0.58}, "F1": {"Vzz_1e21_V_per_m2": 1.42, "asymmetry": 0.55, "Vzz_axis": "at 15° to its shortest bond (to Pb)"}, "F2": {"Vzz_1e21_V_per_m2": -2.13, "asymmetry": 0.19, "Vzz_axis": "at 86° to its shortest bond (to Pb)"}}}, "structure": {"cell": {"a": 6.419, "b": 3.884, "c": 7.683}, "sites": [["Pb", "4c", 0.2445, 0.25, 0.1043], ["F", "4c", 0.0271, 0.25, 0.8482], ["F", "4c", 0.1406, 0.25, 0.4362]], "relaxed_in": "r²SCAN", "starting_structure": "a measured one from the Crystallography Open Database"}, "ground_state": {"method": "r²SCAN", "program": "dft", "energy_above_hull_meV_per_atom": 0, "magnetic_order": "none"}, "notes_on_the_results": {"notes": ["By Löwdin's projections, F1's p orbital along the axis of Vzz holds 1.86 electrons, and the two across it 1.89 each on average; F2's p orbital along the axis of Vzz holds 1.90 electrons, and the two across it 1.86 each on average. These counts move charge from anions to cations, so they compare only between sites with like neighbours, and to about 0.03 electron. In our tests an imbalance of under 0.2 electron followed the gradient poorly."]}, "run_times": {"this_property": ["r²SCAN single point with electric field gradients (12 atoms, 200 k-points): 10 s on 4 vCPUs (AMD EPYC).", "r²SCAN single point (12 atoms, 200 k-points): 17 s on 4 vCPUs (AMD EPYC).", "Together these used 1.8 vCPU-minutes."]}}